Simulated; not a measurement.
{"formula": "Ti2AlN", "space_group": "P6_3/mmc", "property": "relaxed structure and formation energy", "method": {"name": "r²SCAN", "program": "dft", "known_error": "On compounds other than oxides and halides in our tests, it missed measured formation enthalpies by 0.06 eV per atom and volumes by 1.6% on average."}, "notes": ["A learned potential took the relaxation's first steps, and DFT finished it. No distortion of lower symmetry was looked for, except any that an order of spins or orbitals brings, so the crystal may be unstable against one.", "The hull is built from a list of measured and predicted phases of these elements, in the same method. Most of those were relaxed by a learned potential and then loosely by DFT, which in a few left the potential's cell as it was.", "In our tests the cohesive energies of 22 transition metals missed by 0.4 eV per atom on average, and a compound carries its elements' errors in proportion.", "The states at the Fermi level are averaged over about 0.1 eV.", "The formation energy is relative to ω-Ti (lower in r²SCAN than its usual form), fcc Al and N₂ molecules.", "Our list of phases has no other structure of this formula, so none was compared."], "values": {"formation_energy_eV_per_atom": -1.288, "energy_above_hull_meV_per_atom": 0, "cohesive_energy_eV_per_atom": 5.73, "band_gap_eV": 0.0, "states_at_fermi_level_per_eV_per_atom": 0.46, "unenhanced_sommerfeld_coefficient_mJ_per_K2_per_mol_of_atoms": 1.08, "density_g_per_cm3": 4.35, "volume_Å3_per_atom": 13.06, "magnetic_order": "none", "dimensions_of_bonding": 3, "is_polar": false, "nearest_neighbours_Å": {"Ti–N": 2.08, "Ti–Al": 2.82}, "neighbours": {"Ti": "3 N at 2.08 Å, 3 Al at 2.82 Å and 9 Ti (3 at 2.90 and 6 at 2.98 Å)", "Al": "6 Ti at 2.82 Å and 6 Al at 2.98 Å [anticuboctahedron]", "N": "6 Ti at 2.08 Å [NTi₆ octahedron]"}, "lowest_mixture_of_other_formulas": [{"formula": "AlTi4N3", "space_group": "P6_3/mmc", "share_of_atoms": 0.5, "formation_energy_eV_per_atom": -1.639, "structure_is_from": "the Materials Project"}, {"formula": "Ti3AlN", "space_group": "Cmcm", "share_of_atoms": 0.312, "formation_energy_eV_per_atom": -1.087, "structure_is_by_analogy": true}, {"formula": "TiAl2", "space_group": "I4_1/amd", "share_of_atoms": 0.188, "formation_energy_eV_per_atom": -0.471, "structure_is_from": "the Materials Project"}], "energy_above_that_mixture_meV_per_atom": -41}, "measured": ["The measured bulk modulus is 169 GPa, by x-ray diffraction under pressure, on a powder (Manoun et al., Journal of Physics and Chemistry of Solids, 2006).", "The measured isotropic shear modulus is 112 GPa, by ultrasonic pulse echo (quoted by Ganguly, thesis, 2006).", "The measured isotropic Young's modulus is 277 GPa, by ultrasonic pulse echo (quoted by Ganguly, thesis, 2006).", "The measured hardness is 4 GPa, a Vickers hardness, under 10 N, at room temperature, by indentation, on a polycrystal of 97% density (Salvo et al., Materials, 2021).", "Measured: Sommerfeld coefficient 1.48 mJ/(K²·mol of atoms) (MAX phase, low-temperature heat capacity).", "Measured: band gap 0 eV (MAX phase, a metal, no gap).", "Measured: density 4.3 g/cm³.", "Measured: density 4.31 g/cm³ (hexagonal H phase, 298 K, calculated from lattice parameters)."], "structure": {"cell": {"a": 2.977, "c": 13.607}, "sites": [["Ti", "4f", "1/3", "2/3", 0.5857], ["Al", "2c", "1/3", "2/3", 0.25], ["N", "2a", 0, 0, 0]], "relaxed_in": "r²SCAN", "before_relaxation": {"source": "a calculated one from the Materials Project", "space_group": "P6_3/mmc", "cell": {"a": 2.98, "c": 13.624}, "sites": [["Ti", "4f", "1/3", "2/3", 0.5858], ["Al", "2c", "1/3", "2/3", 0.25], ["N", "2a", 0, 0, 0]]}}, "notes_on_the_results": {"notes": ["The relaxed crystal is itself among the listed phases, one from the Materials Project, and the Materials Project or the COD lists a sample in its space group.", "No lower state came from starting with parallel spins."]}, "run_times": {"relaxation_and_ground_state": ["r²SCAN single point, 5 runs (8 atoms): from 5 s (432 k-points, light settings) to 19 s (432 k-points, spin-polarised, light settings) on 4 vCPUs, summing to 62 s.", "r²SCAN relaxation (8 atoms, 441 k-points, 5 steps): 23 s on 4 vCPUs (AMD EPYC).", "r²SCAN single point with band energies (8 atoms, 507 k-points, bands at 174 k-points): 15 s on 4 vCPUs (Intel Xeon).", "Together these used 6.7 vCPU-minutes."]}}